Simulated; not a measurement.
{"formula": "Y3Pd2Si4", "space_group": "C2/m", "property": "relaxed structure and formation energy", "method": {"name": "r²SCAN", "program": "dft", "known_error": "On alloys and other crystals with few anions or none in our tests, it missed measured formation enthalpies by 0.05 eV per atom and volumes by 1.5% on average. Its competing phases and elements may have used any of our builds. Put on one zero, their energies agreed within 0.13 meV per atom in nine of ten, but about one magnetic run in fifty ended in another state."}, "notes": ["A learned potential took the relaxation's first steps, and DFT finished it. No distortion of lower symmetry was looked for, except any that an order of spins or orbitals brings, so the crystal may be unstable against one.", "The hull is built from a list of measured and predicted phases of these elements, in the same method. Most of those were relaxed by a learned potential and then loosely by DFT, which in a few left the potential's cell as it was.", "In our tests the cohesive energies of 22 transition metals missed by 0.4 eV per atom on average, and a compound carries its elements' errors in proportion.", "The states at the Fermi level are averaged over about 0.1 eV.", "A label such as Y1 counts that element's sites, in the structure's order.", "The formation energy is relative to hcp Y (ferromagnetic in r²SCAN, unlike the real metal; the moments lower that metal by about 40 meV per Y atom), fcc Pd (ferromagnetic in r²SCAN, unlike the real metal; the moments lower that metal by about 10 meV per Pd atom) and diamond Si.", "Our list of phases has no other structure of this formula, so none was compared."], "values": {"formation_energy_eV_per_atom": -0.974, "energy_above_hull_meV_per_atom": 20, "cohesive_energy_eV_per_atom": 5.33, "band_gap_eV": 0.0, "states_at_fermi_level_per_eV_per_atom": 0.38, "unenhanced_sommerfeld_coefficient_mJ_per_K2_per_mol_of_atoms": 0.9, "density_g_per_cm3": 5.55, "volume_Å3_per_atom": 19.66, "magnetic_order": "none", "dimensions_of_bonding": 3, "is_polar": false, "nearest_neighbours_Å": {"Si–Si": 2.35, "Pd–Si": 2.36, "Y–Si": 3.08, "Y–Pd": 3.1}, "neighbours": {"Y1": "4 Pd at 3.11 Å and 8 Si (6 at 3.12 and 2 at 3.14 Å)", "Y2": "8 Si at 3.08 to 3.18 Å and 4 Pd (1 at 3.10, 1 at 3.12 and 2 at 3.14 Å)", "Pd": "3 Si (1 at 2.36 and 2 at 2.37 Å) and 6 Y at 3.10 to 3.14 Å", "Si1": "1 Si at 2.35 Å, 2 Pd at 2.37 Å and 6 Y at 3.08 to 3.18 Å", "Si2": "1 Pd at 2.36 Å, 2 Si at 2.39 Å and 6 Y (2 at 3.08, 2 at 3.12 and 2 at 3.14 Å)"}, "lowest_mixture_of_other_formulas": [{"formula": "Y5Pd4Si6", "space_group": "Immm", "share_of_atoms": 0.556, "formation_energy_eV_per_atom": -1.019, "structure_is_by_analogy": true}, {"formula": "Y2PdSi3", "space_group": "P6/mmm", "share_of_atoms": 0.444, "formation_energy_eV_per_atom": -0.963, "structure_is_from": "the Materials Project"}], "energy_above_that_mixture_meV_per_atom": 20}, "structure": {"cell": {"a": 10.81, "b": 4.09, "c": 8.19, "beta": 102.14}, "sites": [["Y", "2a", 0, 0, 0], ["Y", "4i", 0.3359, 0, 0.3326], ["Pd", "4i", 0.3893, 0, 0.7221], ["Si", "4i", 0.0539, 0, 0.3896], ["Si", "4i", 0.2772, 0, 0.9401]], "relaxed_in": "r²SCAN", "before_relaxation": {"source": "a guess, made by putting other elements into a known structure and scaling its cell", "space_group": "C2/m", "cell": {"a": 10.862, "b": 4.083, "c": 8.076, "beta": 99.72}, "sites": [["Y", "2a", 0, 0, 0], ["Y", "4i", 0.3344, 0, 0.3393], ["Pd", "4i", 0.3959, 0, 0.7233], ["Si", "4i", 0.0557, 0, 0.385], ["Si", "4i", 0.2712, 0, 0.9281]]}}, "notes_on_the_results": {"notes": ["The relaxed crystal is itself among the listed phases, one from Alexandria.", "No lower state came from starting with parallel spins."]}, "run_times": {"relaxation_and_ground_state": ["The learned potential PET-MAD, first guess at the structure, which DFT may not use (9 atoms): 15 s on 4 vCPUs (AMD EPYC).", "r²SCAN single point, 2 runs (9 atoms): 8 s (200 k-points, light settings) and 13 s (60 k-points, spin-polarised) on 4 vCPUs (AMD EPYC).", "r²SCAN single point, 3 runs (9 atoms): from 6 s to 8 s (both of those: 200 k-points, spin-polarised, light settings) on 16 vCPUs (AMD EPYC), summing to 21 s.", "r²SCAN relaxation (9 atoms, 240 k-points, 5 steps): 7 s on 16 vCPUs (AMD EPYC).", "r²SCAN single point with band energies (9 atoms, 240 k-points, bands at 353 k-points): 16 s on 16 vCPUs (AMD EPYC).", "Together these used 14 vCPU-minutes."]}}